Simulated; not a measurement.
{"formula": "HfTa5", "space_group": "Cmmm", "property": "relaxed structure and formation energy", "method": {"name": "r²SCAN", "program": "dft", "known_error": "On alloys and other crystals with few anions or none in our tests, it missed measured formation enthalpies by 0.05 eV per atom and volumes by 1.5% on average. Its competing phases and elements may have used any of our builds. Put on one zero, their energies agreed within 0.13 meV per atom in nine of ten, but about one magnetic run in fifty ended in another state."}, "notes": ["A learned potential took the relaxation's first steps, and DFT finished it. No distortion of lower symmetry was looked for, except any that an order of spins or orbitals brings, so the crystal may be unstable against one.", "The values with spin–orbit coupling rest on a further run, with no atom moved. All the others leave it out.", "The hull is built from a list of measured and predicted phases of these elements, in the same method. Most of those were relaxed by a learned potential and then loosely by DFT, which in a few left the potential's cell as it was.", "In our tests the cohesive energies of 22 transition metals missed by 0.4 eV per atom on average, and a compound carries its elements' errors in proportion.", "The states at the Fermi level are averaged over about 0.1 eV.", "A label such as Ta1 counts that element's sites, in the structure's order.", "The formation energy is relative to hcp Hf and bcc Ta.", "Our list of phases has no other structure of this formula, so none was compared."], "values": {"formation_energy_eV_per_atom": 0.071, "energy_above_hull_meV_per_atom": 79, "cohesive_energy_eV_per_atom": 7.62, "band_gap_eV": 0.0, "states_at_fermi_level_per_eV_per_atom": 1.28, "unenhanced_sommerfeld_coefficient_mJ_per_K2_per_mol_of_atoms": 3.02, "density_g_per_cm3": 16.05, "volume_Å3_per_atom": 18.68, "magnetic_order": "none", "formation_energy_with_spin_orbit_eV_per_atom": 0.07, "band_gap_with_spin_orbit_eV": 0.0, "states_at_fermi_level_with_spin_orbit_per_eV_per_atom": 1.3, "dimensions_of_bonding": 3, "is_polar": false, "nearest_neighbours_Å": {"Ta–Ta": 2.82, "Hf–Ta": 2.9}, "neighbours": {"Hf": "12 Ta (4 at 2.90, 4 at 2.99 and 4 at 3.32 Å) and 2 Hf at 3.34 Å", "Ta1": "10 Ta (4 at 2.86, 2 at 3.34 and 4 at 3.43 Å) and 4 Hf at 2.90 Å", "Ta2": "12 Ta (8 at 2.82 to 2.90 and 4 at 3.34 to 3.40 Å) and 2 Hf at 3.32 Å", "Ta3": "12 Ta at 2.82 to 3.43 Å and 2 Hf at 2.99 Å"}, "lowest_mixture_of_other_formulas": [{"formula": "Ta", "space_group": "P-42_1m", "share_of_atoms": 0.833, "formation_energy_eV_per_atom": -0.01, "lies_below_the_elements_reference": true, "structure_is_from": "the Materials Project"}, {"formula": "Hf", "share_of_atoms": 0.167}], "energy_above_that_mixture_meV_per_atom": 79}, "structure": {"cell": {"a": 4.741, "b": 14.142, "c": 3.342}, "sites": [["Hf", "2a", 0, 0, 0], ["Ta", "2c", 0.5, 0, 0.5], ["Ta", "4i", 0, 0.3361, 0], ["Ta", "4j", 0, 0.1753, 0.5]], "relaxed_in": "r²SCAN", "before_relaxation": {"source": "a calculated one from the Alexandria database", "space_group": "Cmmm", "cell": {"a": 4.744, "b": 14.176, "c": 3.365}, "sites": [["Hf", "2a", 0, 0, 0], ["Ta", "2c", 0.5, 0, 0.5], ["Ta", "4i", 0, 0.3358, 0], ["Ta", "4j", 0, 0.1749, 0.5]]}}, "notes_on_the_results": {"notes": ["No lower state came from starting with parallel or opposed spins."]}, "run_times": {"relaxation_and_ground_state": ["The learned potential PET-MAD, first guess at the structure, which DFT may not use (6 atoms): 11 s on 4 vCPUs (AMD EPYC).", "r²SCAN single point, 20 runs: from 9 s (6 atoms, 288 k-points, light settings) to 39 s (12 atoms, 144 k-points, spin-polarised, light settings) on 4 vCPUs (AMD EPYC), summing to 6.5 min.", "r²SCAN relaxation (6 atoms, 336 k-points, 5 steps): 18 s on 4 vCPUs (AMD EPYC).", "r²SCAN relaxation (6 atoms, 768 k-points, 6 steps): 10 s on 16 vCPUs (AMD EPYC).", "r²SCAN single point with band energies (6 atoms, 384 k-points, bands at 334 k-points): 8 s on 16 vCPUs (AMD EPYC).", "r²SCAN single point with density of states (6 atoms, 144 k-points, 1,152-point k-mesh for the density of states): 13 s on 4 vCPUs (AMD EPYC).", "r²SCAN+SOC single point with density of states (6 atoms, 144 k-points, 1,152-point k-mesh for the density of states): 17 s on 16 vCPUs (AMD EPYC).", "Together these used 38 vCPU-minutes."]}}